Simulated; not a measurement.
{"formula": "CaCO3", "space_group": "R-3c", "property": "the elastic constants, and the bulk, shear and Young's moduli", "method": {"name": "small strains, starting from the crystal as relaxed in SCAN", "program": "VASP 6.6.1", "run_in": "SCAN", "as_run": ["VASP strained the relaxed crystal, in SCAN."], "by_quantity": ["bulk modulus: SCAN, Hill's mean"], "in_general": "The cell is strained slightly along each independent direction, its atoms are relaxed, and the elastic constants are read from the stresses, in the ground state's own method and magnetic order. The moduli are Hill's means for a dense polycrystal at 0 K. They say how a perfect crystal gives at first, and nothing of when it yields or breaks. Our DFT code, VASP or ABINIT gives the forces and stresses, and our own scripts fit the constants to them. Outside our DFT code they also relax the atoms, and they correct VASP's stress for its cutoff."}, "notes": ["VASP strained the relaxed crystal, in SCAN."], "structure": {"cell": {"a": 4.99, "c": 16.893}, "sites": [["Ca", "6b", 0, 0, 0], ["C", "6a", 0, 0, 0.25], ["O", "18e", 0.2572, 0, 0.25]], "relaxed_in": "SCAN", "starting_structure": "a measured one from the Crystallography Open Database"}, "values": {"bulk_modulus_in_GPa": 85, "shear_modulus_in_GPa": 32, "Young's_modulus_in_GPa": 86}, "notes_on_the_results": {"notes": ["Elastic constants in GPa (atoms relaxed under strains of about 1%, x along a and y in the plane of a and b): C₁₁ = 160, C₁₂ = 72.2, C₁₃ = 62.2, C₃₃ = 90.6, C₄₄ = 32.8, C₁₄ = 18.1.", "A polycrystal, by Hill's mean: bulk modulus 85.0 GPa, shear modulus 32.1 GPa, Young's modulus 85.5 GPa, Poisson's ratio 0.33."]}, "run_times": {"this_calculation": ["The learned potential PET-OMat, finite-difference Hessian to precondition DFT's relaxation, 5 runs (10 atoms): 9 to 13 s each on 4 vCPUs (Intel Xeon), summing to 56 s.", "VASP, SCAN relaxation in a fixed cell for the elastic constants, 5 runs (10 atoms, 196 k-points): from 78 s (2 steps) to 7.1 min (5 steps) on 16 vCPUs, summing to 23 min.", "Together these used 6.2 vCPU-hours."]}}